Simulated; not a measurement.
{"formula": "NiP", "space_group": "Cmc2_1", "property": "core-level shift in X-ray photoemission", "of": {"line": "P 2p", "reference": "CoP, in space group 62"}, "method": {"name": "r²SCAN without spin–orbit coupling, with a core electron lifted to the Fermi level on one atom in a supercell of 48 atoms, and the valence electrons relaxed (ΔSCF). Our own script subtracts the reference crystal's result", "program": "VASP 6.6.1", "known_error": "In our tests on 43 lines of metals it missed the measured shifts by 0.3 eV on average, and Pd's and Pt's in intermetallics were about 0.6 too high."}, "notes": ["The sites of P are numbered as the structure lists them, and a value without a site is the mean over its atoms.", "A positive shift is a higher binding energy than the reference's. The initial-state part is from the level's depth in the ground state, and the screening part is positive where the hole is screened less well than in the reference. Satellites, vibrations and surfaces are left out.", "The level's depth is from the crystal's own cell, and the screening part from two runs of the supercell with the same settings, with the hole and without. There the hole's atom is a species of its own, and the others may have softer PAW files.", "The reference was calculated at its measured structure."], "structure": {"cell": {"a": 10.098, "b": 5.89, "c": 4.941}, "sites": [["Ni", "4a", 0, 0.0527, 0], ["Ni", "8b", 0.1463, 0.4437, 0.0303], ["P", "4a", 0, 0.3115, 0.3423], ["P", "8b", 0.1602, 0.1876, 0.6934]], "relaxed_in": "r²SCAN", "starting_structure": "a calculated one from the Materials Project"}, "values": {"binding_energy_from_the_fermi_level_eV": 129.18, "binding_energy_shift_eV": -0.32, "initial_state_part_eV": -0.2, "screening_part_eV": -0.11, "binding_energy_from_the_fermi_level_by_site_eV": {"P1": 129.57, "P2": 128.99}, "binding_energy_shift_by_site_eV": {"P1": 0.07, "P2": -0.51}, "initial_state_part_by_site_eV": {"P1": 0.05, "P2": -0.33}, "screening_part_by_site_eV": {"P1": 0.02, "P2": -0.18}, "counted_from": "the Fermi level", "reference_counted_from": "the Fermi level"}, "ground_state": {"method": "r²SCAN", "program": "our DFT code", "energy_above_hull_meV_per_atom": 45, "magnetic_order": "none"}, "notes_on_the_results": {"notes": ["The remaining notes are on the crystal's structure and ground state.", "Another structure of this formula, a measured one (COD 1537574) in space group Pbca, lies 28 meV per atom below the crystal."]}, "run_times": {"this_property": ["VASP, r²SCAN ground state with its core levels, 2 runs: 2.0 min (8 atoms, 924 k-points) and 4.0 min (12 atoms, 600 k-points) on 16 vCPUs (AMD EPYC).", "VASP, r²SCAN ΔSCF core-level binding energy from a ground state and a core-hole run, 3 runs: from 11 min (48 atoms, 45 k-points) to 20 min (64 atoms, 3×3×3 k-mesh) on 16 vCPUs, summing to 45 min.", "Together these used 13 vCPU-hours.", "Its runs, timed or not, include those on its reference."]}}